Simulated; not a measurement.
{"formula": "W3MoSe4S4", "space_group": "P-6m2", "property": "electric field gradients and quadrupole couplings", "method": {"name": "r²SCAN+rVV10", "program": "dft", "known_error": "In our tests on 74 crystals, 83 quadrupole couplings of various elements lay typically 10% from the measured ones, and within 25% four times in five, though small ones can be far off."}, "notes": ["The gradients are for atoms at rest. Vzz is the tensor's principal value of largest size. A coupling is the size of eQVzz/h, for the isotope's tabulated quadrupole moment Q (Stone, IAEA, INDC(NDS)-0833, 2021). A site's number counts its element's sites in the structure's order.", "Spin–orbit coupling is left out, which can move the gradients at and beside W. In our tests it moved some heavy elements' by next to nothing, and Bi's in Bi₂Se₃ by over half.", "We haven't compared a gradient at W1 and W2 with measurement, so the known error doesn't cover it.", "The remaining notes are on the crystal's structure and ground state.", "With spin–orbit coupling a gap in r²SCAN+rVV10 is usually too narrow, so it needn't be nearer the real one than the gap without."], "caution": "The crystal's structure or ground state is in some doubt; see the notes after the results.", "structure": {"cell": {"a": 3.234, "c": 25.606}, "sites": [["W", "1a", 0, 0, 0], ["W", "2h", "1/3", "2/3", 0.2504], ["Mo", "1b", 0, 0, 0.5], ["Se", "2g", 0, 0, 0.1844], ["Se", "2g", 0, 0, 0.3164], ["S", "2h", "1/3", "2/3", 0.0602], ["S", "2h", "1/3", "2/3", 0.44]], "relaxed_in": "r²SCAN+rVV10", "starting_structure": "a calculated one from the Alexandria database"}, "values": {"sites": {"W1": {"Vzz_1e21_V_per_m2": -18.9, "asymmetry": 0.0}, "W2": {"Vzz_1e21_V_per_m2": -15.0, "asymmetry": 0.0}, "Mo": {"Vzz_1e21_V_per_m2": -8.45, "asymmetry": 0.0, "isotope": "95Mo", "quadrupole_coupling_size_MHz": 4.49, "highest_NQR_line_MHz": 1.35}, "Se1": {"Vzz_1e21_V_per_m2": -7.38, "asymmetry": 0.0}, "Se2": {"Vzz_1e21_V_per_m2": -7.29, "asymmetry": 0.0}, "S1": {"Vzz_1e21_V_per_m2": -5.26, "asymmetry": 0.0, "Vzz_axis": "along c", "isotope": "33S", "quadrupole_coupling_size_MHz": 8.82, "highest_NQR_line_MHz": 4.41}, "S2": {"Vzz_1e21_V_per_m2": -5.78, "asymmetry": 0.0, "Vzz_axis": "along c", "isotope": "33S", "quadrupole_coupling_size_MHz": 9.71, "highest_NQR_line_MHz": 4.85}}}, "ground_state": {"method": "r²SCAN+rVV10", "program": "dft", "energy_above_hull_meV_per_atom": 29, "magnetic_order": "none"}, "notes_on_the_results": {"notes": ["By Löwdin's projections, S1's p orbital along the axis of Vzz holds 1.56 electrons, and the two across it 1.40 each on average; S2's p orbital along the axis of Vzz holds 1.55 electrons, and the two across it 1.39 each on average. These counts move charge from anions to cations, so they compare only between sites with like neighbours, and to about 0.03 electron. In our tests an imbalance of under 0.2 electron followed the gradient poorly.", "The remaining notes are on the crystal's structure and ground state.", "The crystal's relaxation moved far from the starting structure.", "The crystal's relaxation began in space group P3m1 with 12 atoms in the primitive cell, and ended within 0.03 Å of the higher symmetry of space group P-6m2.", "Another structure of this formula, one from the Materials Project in space group P3m1, lies 15 meV per atom below the crystal.", "At its size, the gap in r²SCAN+rVV10 is typically 20 to 40% too narrow, by our tests, and can be under half the real one."]}, "run_times": {"this_property": ["r²SCAN+rVV10 single point with electric field gradients (12 atoms, 288 k-points): 37 s on 4 vCPUs (Intel Xeon).", "r²SCAN+rVV10 single point (12 atoms, 288 k-points): 87 s on 4 vCPUs (Intel Xeon).", "Together these used 8.3 vCPU-minutes."]}}